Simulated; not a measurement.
{"title": "SiCl₂(g) + Cl* → SiCl₃*, at a surface Si atom on Cl-covered Si(001)-2×1, strained by +3.0% in its plane", "sort": "insertion in a surface bond", "process": "epitaxy on Si from the vapour, or its doping, pretreatment or contamination", "equation": "SiCl₂(g) + Cl* → SiCl₃*", "surface": "Cl-covered Si(001)-2×1, strained by +3.0% in its plane: rows of dimers, eight to a cell. Each dangling bond bears Cl. The site is a surface Si atom. In the equation, * marks a group on the surface.", "molecules": ["dichlorosilylene"], "series": [{"series": "insertion in a surface bond, as the strain changes (reaction: SiCl₂(g) + Cl* → SiCl₃*; crystal: Si; face: (001)-2×1; cover of the other sites: Cl; at a surface Si atom)", "what_changes": "the strain", "here": "strained by +3.0% in its plane"}], "method": {"slab": "The slab has 7 atomic layers, and was built, before its strain, at the bulk's r²SCAN+rVV10 lattice constants. Its lowest two layers are held, as is the underside's ending of H. The top's reconstruction and cover were chosen, and weren't tested against others. For this record DFT relaxed all but the 64 held atoms of the slab's 160 (Si₁₁₂H₃₂Cl₁₆), in a periodic cell of 15.84 by 15.84 Å at 90° (2.51 nm²) that is 27.5 Å high.", "dft": "Plane-wave PAW DFT in our DFT code, with a cutoff of 510 eV (around which the plane waves fade out), the single k-point (0.25, 0.25), Gaussian smearing of 0.02 eV and a dipole correction. Each gas is one molecule in a box, at the same cutoff. Structures were converged on r²SCAN+rVV10's own forces, to 0.03 eV/Å unless a doubt says otherwise, by our optimiser, in which a learned potential only chooses the next point. Each energy is then a single point with a search for lower electronic states, magnetic ones included. The values in HSE06-D3(BJ), rev-vdW-DF2, RPBE and ωB97M-V are such single points on r²SCAN+rVV10's structures, and not those methods' own minima or saddles. RPBE has no dispersion term, so can put a state that dispersion binds, as it does a large adsorbed molecule, far too high.", "search": "Paths were searched with the potential PET-MAD (PET-MAD-S 1.6, learned from r²SCAN without spin), with D3(BJ) added. From 1 choice of reacting atoms it relaxed 96 poses with the bonds half made, tried to climb from 2 of them to saddles, and drove the bonds from 10 other starts, and found 10 paths, repeats included. One of the lowest paths was then tried in DFT. Each saddle has a negative curvature in DFT, and was followed down on both sides. A lower path, or another reaction altogether, may exist. Any barrier between the gas and the path's start wasn't searched for in DFT.", "clusters": "A value “on a cluster” is the slab's in ωB97M-V, plus the named method's less ωB97M-V's on H9Cl3Si5, which is cut from each structure around the reacting atoms, with H on its 9 cut bonds. A gas is its own cluster. Those runs are our DFT code's, all-electron and scalar-relativistic, with the functionals in x2c-TZVPPall with added diffuse functions, and with no counterpoise correction. CCSD(T) is on restricted Hartree–Fock orbitals, with a frozen core and frozen natural orbitals, in x2c-TZVPPall, and MP2 adds the step to x2c-QZVPPall with diffuse functions, without extrapolating. Whatever the cluster leaves out, such as most of a molecule's binding by dispersion, stays the hybrid's. As a test of the cut, the change from r²SCAN+rVV10 to ωB97M-V in the barrier differs by 0.01 eV between cluster and slab, or 5% of that value.", "zero_point_terms": "They are harmonic, from the vibrations of 8 atoms at and around the reacting bonds, with all the others held. Each is for r²SCAN+rVV10's own states, and needn't suit a method whose value is between others.", "warnings": "The optimiser's points go through the program's interface for dynamics, which can warn of a trajectory's energy whenever the search jumps to an unrelated structure. A real change of electronic state at a given structure shows against its single point, and is then listed as a doubt."}, "known_errors": ["This sort of step hasn't been checked against measurements. Where 17 of our saddles' energies from the gas were set against experiments, mostly for small molecules on silicon and metals, r²SCAN+rVV10 was off by 0.38 eV on average (70% of their mean size), and too low in 16. On the same structures the error was 0.30 eV (55%) in rev-vdW-DF2, 0.28 eV (51%) in RPBE.", "In 94 random steps of this kind, a second search with two to four times the tries found a path more than 0.1 eV lower, or one with no barrier, in 6, where barriers averaged 1.0 eV. Six slower ones hadn't ended, and neither search can find a mechanism that wasn't among its routes.", "On our structures, mostly of non-metals, VASP's single points repeated 133 of r²SCAN+rVV10's barriers to 0.008 eV on average (1% of their mean size), and 159 reaction energies to 0.012 eV (1%). A finer k-mesh moved such values by under 0.01 eV on average (under 1%), and by 0.17 eV at most.", "Energies are electronic ones, extrapolated to no smearing, with no zero-point, thermal or entropy terms and no spin–orbit coupling. They hold for this slab and coverage, and the slab's size wasn't varied for this case."], "reacting_bonds": {"site_and_mechanism": "the Si atom enters the Si–Cl bond", "bonds_to_form": ["Si161–Si11", "Si161–Cl159"], "bonds_to_break": ["Si11–Cl159"]}, "outcome": "One saddle was found on the path.", "values": [{"quantity": "barrier", "definition": "The energy of the saddle less that of the path's start.", "eV": {"r²SCAN+rVV10": 0.26, "CCSD(T) on a cluster": 0.48, "HSE06-D3(BJ)": 0.27, "rev-vdW-DF2": 0.3, "RPBE": 0.74, "ωB97M-V": 0.46}, "agreement": "The slab's 4 methods with dispersion span 0.20 eV, or 77% of r²SCAN+rVV10's value.", "zero_point_term_to_add_eV": {"r²SCAN+rVV10": 0.0}}, {"quantity": "saddle's energy from the gas", "definition": "The energy of the saddle less that of the reactants apart. It's negative where the saddle lies below the gas's level.", "eV": {"r²SCAN+rVV10": -0.01, "CCSD(T) on a cluster": 0.2, "HSE06-D3(BJ)": -0.09, "rev-vdW-DF2": 0.06, "RPBE": 0.89, "ωB97M-V": 0.15}, "agreement": "The slab's 4 methods with dispersion disagree on the sign, and span 0.24 eV.", "zero_point_term_to_add_eV": {"r²SCAN+rVV10": 0.02}}, {"quantity": "reverse barrier", "definition": "The energy of the saddle less that of the path's end.", "eV": {"r²SCAN+rVV10": 1.84, "CCSD(T) on a cluster": 2.0, "HSE06-D3(BJ)": 1.83, "rev-vdW-DF2": 1.54, "RPBE": 1.39, "ωB97M-V": 1.82}, "agreement": "The slab's 4 methods with dispersion span 0.30 eV, or 16% of r²SCAN+rVV10's value.", "zero_point_term_to_add_eV": {"r²SCAN+rVV10": -0.05}}, {"quantity": "largest rise", "definition": "Each method's own largest rise from one state to a later one, between the reactants and the products, among the states that it calculated. In r²SCAN+rVV10 it's from the path's start to the saddle.", "eV": {"r²SCAN+rVV10": 0.26, "CCSD(T) on a cluster": 0.48, "HSE06-D3(BJ)": 0.27, "rev-vdW-DF2": 0.3, "RPBE": 0.89, "ωB97M-V": 0.46}, "agreement": "The slab's 4 methods with dispersion span 0.20 eV, or 77% of r²SCAN+rVV10's value.", "zero_point_term_to_add_eV": {"r²SCAN+rVV10": 0.0}}, {"quantity": "adsorption energy", "definition": "The energy of the path's start less that of the reactants apart. It's negative where the gas binds, before it reacts. Only places near the reacting sites were searched.", "eV": {"r²SCAN+rVV10": -0.27, "CCSD(T) on a cluster": -0.28, "HSE06-D3(BJ)": -0.36, "rev-vdW-DF2": -0.25, "RPBE": 0.15, "ωB97M-V": -0.3}, "agreement": "The slab's 4 methods with dispersion agree on the sign, and span 0.11 eV, or 41% of r²SCAN+rVV10's value. RPBE, without dispersion, has the opposite sign to r²SCAN+rVV10.", "zero_point_term_to_add_eV": {"r²SCAN+rVV10": 0.01}}, {"quantity": "reaction energy", "definition": "The energy of the path's end less that of the reactants apart. It's negative where the step releases energy. The product is the minimum in which this path ends, and may not be the lowest.", "eV": {"r²SCAN+rVV10": -1.84, "CCSD(T) on a cluster": -1.79, "HSE06-D3(BJ)": -1.92, "rev-vdW-DF2": -1.49, "RPBE": -0.5, "ωB97M-V": -1.67}, "agreement": "The slab's 4 methods with dispersion agree on the sign, and span 0.43 eV, or 23% of r²SCAN+rVV10's value. RPBE, without dispersion, has the same sign as r²SCAN+rVV10.", "zero_point_term_to_add_eV": {"r²SCAN+rVV10": 0.07}}], "rate_constants": {"about": "log₁₀ of rates in s⁻¹ over one saddle at one site, by harmonic transition-state theory. Each takes its method's energies, and r²SCAN+rVV10's quantum vibrations of the atoms that the zero-point terms cover, with those under 50 cm⁻¹ raised to that. The spread is that of the methods with dispersion. It isn't the whole error, since tunnelling, other paths, anharmonic motion and the other atoms' entropy are left out. None is given where a barrier is too low for the theory, or from a molecule that the method binds by under 3kT. They haven't been checked against measurements, and aren't rates of growth or etching.", "tables": [{"of": "From the gas over the saddle. It's for a free site and an ideal gas at 1 Torr, and holds while adsorbed molecules mostly desorb again. None is given where they would mostly fill the site.", "rates": [{"celsius": 400, "log10_per_second": {"r²SCAN+rVV10": 0.6, "CCSD(T) on a cluster": -0.9, "HSE06-D3(BJ)": 1.3, "rev-vdW-DF2": 0.1, "RPBE": -6.1, "ωB97M-V": -0.6}, "spread_in_decades": 2.2}, {"celsius": 600, "log10_per_second": {"r²SCAN+rVV10": 0.8, "CCSD(T) on a cluster": -0.4, "HSE06-D3(BJ)": 1.3, "rev-vdW-DF2": 0.5, "RPBE": -4.4, "ωB97M-V": -0.1}, "spread_in_decades": 1.7}, {"celsius": 800, "log10_per_second": {"r²SCAN+rVV10": 1.0, "CCSD(T) on a cluster": 0.0, "HSE06-D3(BJ)": 1.4, "rev-vdW-DF2": 0.7, "RPBE": -3.2, "ωB97M-V": 0.2}, "spread_in_decades": 1.4}, {"celsius": 1000, "log10_per_second": {"r²SCAN+rVV10": 1.2, "CCSD(T) on a cluster": 0.3, "HSE06-D3(BJ)": 1.5, "rev-vdW-DF2": 0.9, "RPBE": -2.4, "ωB97M-V": 0.5}, "spread_in_decades": 1.2}]}, {"of": "From the path's start over the saddle. The molecule can desorb instead, so this doesn't rank gases by how readily they react.", "rates": [{"celsius": 400, "log10_per_second": {"r²SCAN+rVV10": 9.6, "CCSD(T) on a cluster": 8.0, "HSE06-D3(BJ)": 9.6, "rev-vdW-DF2": 9.3, "RPBE": null, "ωB97M-V": 8.1}, "spread_in_decades": 1.6}, {"celsius": 600, "log10_per_second": {"r²SCAN+rVV10": 10.0, "CCSD(T) on a cluster": 8.8, "HSE06-D3(BJ)": 10.0, "rev-vdW-DF2": 9.8, "RPBE": null, "ωB97M-V": 8.9}, "spread_in_decades": 1.2}, {"celsius": 800, "log10_per_second": {"r²SCAN+rVV10": null, "CCSD(T) on a cluster": null, "HSE06-D3(BJ)": 10.3, "rev-vdW-DF2": null, "RPBE": null, "ωB97M-V": 9.4}}, {"celsius": 1000, "log10_per_second": {"r²SCAN+rVV10": null, "CCSD(T) on a cluster": null, "HSE06-D3(BJ)": 10.5, "rev-vdW-DF2": null, "RPBE": null, "ωB97M-V": null}}]}, {"of": "Backwards from the path's end over the saddle.", "rates": [{"celsius": 400, "log10_per_second": {"r²SCAN+rVV10": 0.0, "CCSD(T) on a cluster": -1.2, "HSE06-D3(BJ)": 0.1, "rev-vdW-DF2": 2.2, "RPBE": 3.4, "ωB97M-V": 0.1}, "spread_in_decades": 3.4}, {"celsius": 600, "log10_per_second": {"r²SCAN+rVV10": 3.2, "CCSD(T) on a cluster": 2.2, "HSE06-D3(BJ)": 3.2, "rev-vdW-DF2": 4.8, "RPBE": 5.7, "ωB97M-V": 3.2}, "spread_in_decades": 2.6}, {"celsius": 800, "log10_per_second": {"r²SCAN+rVV10": 5.1, "CCSD(T) on a cluster": 4.4, "HSE06-D3(BJ)": 5.2, "rev-vdW-DF2": 6.5, "RPBE": 7.2, "ωB97M-V": 5.2}, "spread_in_decades": 2.1}, {"celsius": 1000, "log10_per_second": {"r²SCAN+rVV10": 6.5, "CCSD(T) on a cluster": 5.8, "HSE06-D3(BJ)": 6.5, "rev-vdW-DF2": 7.6, "RPBE": 8.2, "ωB97M-V": 6.5}, "spread_in_decades": 1.8}]}]}, "states": {"about": "All of these are r²SCAN+rVV10's, unless a key names another method. An atom's number is its place in the cell, and a bonded neighbour is any atom within about 1.3 times the sum of the covalent radii, which at a saddle can be a mere contact. Energies count from the surface before the step, with any arriving gas far away. An imaginary wavenumber is from DFT's curvature along a direction that the optimiser's model gave, so its size is a lower limit. Bader's charges are left out where their basins were doubtful, and on a slab with covalent bonds between like atoms, where their signs can mislead. Löwdin's are on another scale, and are too positive by the electrons that their orbitals miss, as their mean shows. A slab's gap and edges are those of the whole thin slab at its k-points, surface states and underside included, so they aren't the material's own. Those points omit Γ, so they can overstate even the slab's gap, and serve only to compare states. Where a molecule has no bound empty level, its LUMO is a state of its box. The dipole is the whole cell's, and is positive where its positive end is on top.", "in_order": [{"state": "the surface before the step", "is": "a minimum", "lengths_Å": {"Si11–Cl159": 2.06}, "bonded_neighbours_Å": {"Si11": "Cl159 2.06, Si27 2.39, Si23 2.39, Si12 2.44", "Cl159": "Si11 2.06"}, "loewdin_charges_e": {"Si11": 0.37, "Cl159": -0.2, "mean of all atoms": 0.04}, "gap_eV": {"r²SCAN+rVV10": 1.49, "HSE06-D3(BJ)": 1.96}, "band_edges_from_the_vacuum_eV": {"r²SCAN+rVV10": {"highest_filled": -6.39, "lowest_empty": -4.89}, "HSE06-D3(BJ)": {"highest_filled": -6.72, "lowest_empty": -4.77}}, "dipole_e_Å": -1.3}, {"state": "the arriving gas", "is": "a molecule of SiCl₂", "bonded_neighbours_Å": {"Si161": "Cl162 2.08, Cl163 2.08"}, "loewdin_charges_e": {"Si161": 0.6, "mean of all atoms": 0.06}, "homo_lumo_gap_eV": {"r²SCAN+rVV10": 3.3, "HSE06-D3(BJ)": 4.12}}, {"state": "the path's start", "is": "a minimum", "energy_eV": -0.27, "lengths_Å": {"Si161–Si11": 4.69, "Si161–Cl159": 3.2, "Si11–Cl159": 2.08}, "bonded_neighbours_Å": {"Si11": "Cl159 2.08, Si23 2.39, Si27 2.39, Si12 2.44", "Cl159": "Si11 2.08", "Si161": "Cl163 2.09, Cl162 2.09"}, "loewdin_charges_e": {"Si11": 0.36, "Cl159": -0.18, "Si161": 0.55, "mean of all atoms": 0.04}, "gap_eV": {"r²SCAN+rVV10": 1.48, "HSE06-D3(BJ)": 1.95}, "dipole_e_Å": -1.53}, {"state": "the saddle", "is": "a saddle", "energy_eV": -0.01, "lengths_Å": {"Si161–Si11": 2.8, "Si161–Cl159": 2.51, "Si11–Cl159": 2.21}, "angles_deg": {"Cl159–Si11–Si161": 59, "Si11–Cl159–Si161": 72}, "imaginary_wavenumber_per_cm": 84, "bonded_neighbours_Å": {"Si11": "Cl159 2.21, Si27 2.39, Si23 2.42, Si12 2.50", "Cl159": "Si11 2.21, Si161 2.51", "Si161": "Cl162 2.07, Cl163 2.07, Cl159 2.51"}, "loewdin_charges_e": {"Si11": 0.28, "Cl159": -0.14, "Si161": 0.59, "mean of all atoms": 0.04}, "gap_eV": {"r²SCAN+rVV10": 1.45, "HSE06-D3(BJ)": 1.9}, "dipole_e_Å": -1.35}, {"state": "the path's end", "is": "a minimum", "energy_eV": -1.84, "lengths_Å": {"Si161–Si11": 2.35, "Si161–Cl159": 2.05, "Si11–Cl159": 3.5}, "bonded_neighbours_Å": {"Si11": "Si161 2.35, Si23 2.40, Si27 2.40, Si12 2.44", "Cl159": "Si161 2.05", "Si161": "Cl162 2.03, Cl163 2.03, Cl159 2.05, Si11 2.35"}, "loewdin_charges_e": {"Si11": -0.04, "Cl159": -0.21, "Si161": 0.93, "mean of all atoms": 0.04}, "gap_eV": {"r²SCAN+rVV10": 1.5, "HSE06-D3(BJ)": 1.97}, "dipole_e_Å": -1.25}]}, "structures": {"about": "Positions in Å of the reacting groups and the atoms that hold them, with the vacuum along +z. The slab is periodic in its plane, so two bonded atoms may be printed a cell apart. The minima and saddles are r²SCAN+rVV10's.", "the path's start": "Si11 8.68 7.92 14.74; Si12 11.12 7.92 14.77; Si23 8.03 5.93 13.59; Si27 8.03 9.90 13.59; Cl159 7.95 7.88 16.69; Si161 9.35 9.39 19.14; Cl162 7.39 9.75 19.77; Cl163 9.70 7.51 19.97", "the saddle": "Si11 8.67 7.95 14.84; Si12 11.17 7.90 14.76; Si23 8.06 5.97 13.59; Si27 8.05 9.91 13.61; Cl159 7.07 7.67 16.34; Si161 9.09 8.56 17.54; Cl162 8.16 9.53 19.11; Cl163 9.58 6.72 18.37", "the path's end": "Si11 8.70 7.91 14.81; Si12 11.15 7.92 14.78; Si23 8.05 5.92 13.64; Si27 8.03 9.90 13.65; Cl159 6.19 6.25 16.58; Si161 7.70 7.60 16.91; Cl162 6.82 9.25 17.70; Cl163 8.98 6.81 18.29"}, "run_times": ["relaxations with the learned potential PET-MAD and D3(BJ) (160 atoms): 25 s on 8 vCPUs (AMD EPYC).", "search for the step's paths with the learned potential PET-MAD and D3(BJ) (163 atoms): 556 s on 16 vCPUs (AMD EPYC).", "r²SCAN+rVV10 relaxation in our DFT code, with the learned potential PET-MAD choosing the steps, 2 runs (160 to 163 atoms): 69 to 74 s each on 16 vCPUs (AMD EPYC).", "r²SCAN+rVV10 single point in our DFT code, with a search for lower electronic states, 5 runs (160 to 163 atoms): 160 to 420 s each on 16 vCPUs (AMD EPYC, Intel Xeon).", "r²SCAN+rVV10 relaxation of a molecule in our DFT code, with the learned potential PET-MAD choosing the steps (3 atoms): 15 s on 8 vCPUs (AMD EPYC).", "r²SCAN+rVV10 single point of a molecule in our DFT code, with a search for lower electronic states (3 atoms): 24 s on 8 vCPUs (AMD EPYC).", "r²SCAN+rVV10 search for saddles and their ends in our DFT code, with the learned potential PET-MAD choosing the steps (163 atoms): 452 s on 16 vCPUs (AMD EPYC).", "rev-vdW-DF2 single point of a molecule in our DFT code, with a search for lower electronic states (3 atoms): 11 s on 8 vCPUs (AMD EPYC).", "RPBE single point of a molecule in our DFT code, with a search for lower electronic states (3 atoms): 6 s on 8 vCPUs (AMD EPYC).", "HSE06-D3(BJ) single point of a molecule in our DFT code, with a search for lower electronic states (3 atoms): 16 s on 8 vCPUs (AMD EPYC).", "ωB97M-V single point of a molecule in our DFT code, with a search for lower electronic states (3 atoms): 31 s on 8 vCPUs (AMD EPYC).", "rev-vdW-DF2 single point in our DFT code, with a search for lower electronic states (160 atoms): 76 s on 16 vCPUs (AMD EPYC).", "RPBE single point in our DFT code, with a search for lower electronic states (160 atoms): 60 s on 16 vCPUs (AMD EPYC).", "HSE06-D3(BJ) single point in our DFT code, with a search for lower electronic states (160 atoms): 24 s on one H200.", "ωB97M-V single point in our DFT code, with a search for lower electronic states (160 atoms): 84 s on one H200.", "rev-vdW-DF2 single points on 3 structures in our DFT code, with a search for lower electronic states (163 atoms): 627 s on 16 vCPUs (Intel Xeon).", "RPBE single points on 3 structures in our DFT code, with a search for lower electronic states (163 atoms): 409 s on 16 vCPUs (Intel Xeon).", "HSE06-D3(BJ) single points on 3 structures in our DFT code, with a search for lower electronic states (163 atoms): 2,051 s on 16 vCPUs (AMD EPYC).", "a run of our DFT code that needed more memory (163 atoms): 2,907 s on 16 vCPUs (Intel Xeon).", "ωB97M-V single points on 3 structures in our DFT code, with a search for lower electronic states (163 atoms): 5,195 s on 32 vCPUs (AMD EPYC).", "r²SCAN+rVV10 force constants by finite differences in our DFT code, 4 runs (160 to 163 atoms): 853 to 2,306 s each on 16 vCPUs (AMD EPYC, AMD EPYC 9755, Intel Xeon).", "r²SCAN+rVV10 force constants by finite differences in our DFT code (3 atoms): 42 s on 8 vCPUs (AMD EPYC).", "single points of a molecule or a capped cluster in HSE06-D3(BJ), ωB97M-V, r²SCAN+rVV10, in a triple-zeta basis, in our DFT code, 5 runs (3 to 17 atoms): 6 to 46 s each on 8 vCPUs (AMD EPYC, Intel Xeon).", "CCSD(T) of a molecule or a capped cluster in a triple-zeta basis, with MP2 in a quadruple-zeta one, in our DFT code, 2 runs (3 to 14 atoms): 19 to 127 s each on 8 vCPUs (Intel Xeon).", "CCSD(T) of a molecule or a capped cluster in a triple-zeta basis, with MP2 in a quadruple-zeta one, in our DFT code, 3 runs (17 atoms): 63 to 141 s each on 16 vCPUs (AMD EPYC, Intel Xeon)."]}